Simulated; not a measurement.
{"formula": "NaLi2SbBr6", "space_group": "R3", "property": "refractive index and optical absorption", "method": {"name": "r²SCAN+rVV10 by independent particles, moved to HSE06's gap, without excitons, local fields, phonons or spin–orbit coupling", "program": "dft", "known_error": "In our tests on 54 crystals with direct gaps over 1.2 eV, it missed the refractive index measured below the gap by 3% on average, while Abbe numbers were about a quarter too high, and absorption near the edge was often only half the measured."}, "notes": ["The onsets share the error of HSE06's gap. In our tests on 31 oxides and halides of Zn, Cd, Ga, In, Ge, Sn or Sb, HSE06's gap was nearly always narrower than the measured one, by 0.55 eV on average.", "Coordinates of k are in the reciprocal axes of the conventional cell.", "The remaining notes are on the crystal's structure and ground state.", "The gap of a halide in r²SCAN+rVV10 is typically 25 to 35% too narrow, by our tests.", "With spin–orbit coupling a gap in r²SCAN+rVV10 is usually too narrow, so it needn't be nearer the real one than the gap without."], "caution": "Some of these results are doubtful; see the notes after them.", "values": {"refractive_index_at_long_wavelengths": 2.09, "electronic_permittivity": 4.35, "refractive_index_at_589_nm": 2.2, "refractive_index_at_589_nm_by_polarisation": {"across c": 2.21, "along c": 2.17}, "birefringence_at_long_wavelengths": 0.028, "birefringence_at_589_nm": 0.036, "abbe_number": 12, "onset_of_direct_absorption_at_1_per_μm_eV": 3.86, "onset_above_band_gap_eV": 0.12, "onset_of_direct_absorption_at_10_per_μm_eV": 3.89, "direct_absorption_at_589_nm_per_μm": 0, "efficiency_of_an_ideal_solar_cell_0.5_μm_thick_by_direct_absorption_percent": 0.1}, "structure": {"cell": {"a": 6.999, "c": 19.071}, "sites": [["Na", "3a", 0, 0, 0], ["Li", "3a", 0, 0, 0.1895], ["Li", "3a", 0, 0, 0.7058], ["Sb", "3a", 0, 0, 0.5121], ["Br", "9b", 0.0271, 0.3424, 0.7711], ["Br", "9b", 0.0449, 0.7033, 0.2695]], "relaxed_in": "r²SCAN+rVV10", "starting_structure": "a calculated one from the Alexandria database"}, "ground_state": {"method": "r²SCAN+rVV10", "program": "dft", "energy_above_hull_meV_per_atom": 21, "magnetic_order": "none"}, "notes_on_the_results": {"notes": ["Every transition is moved up by 0.49 eV, which makes the least direct gap 3.86 eV, as in HSE06. The band gap in HSE06 is 3.75 eV, and without phonons nothing is absorbed between the two.", "The transition across r²SCAN+rVV10's least direct gap, at a point near k = (0.32, −0.16, 0.3), is allowed: its Kane energy 2|p|²/m is 1.35 eV, as a mean over polarisations (1.7 across c and 0.58 along c).", "Up to 11 eV, the mean ε₂, smoothed by 0.1 eV, has peaks of 9.7 at 4.1 eV, 7.8 at 5.6 eV and 5.3 at 9.3 eV.", "Spin–orbit coupling, which is left out, narrows the least direct gap by 0.31 eV, and may move the onsets by as much."]}, "run_times": {"this_property": ["HSE06 single point with band energies (10 atoms, 25 k-points, bands at 6 k-points): 37 s on 16 vCPUs (Intel Xeon).", "r²SCAN+rVV10 single point with independent-particle optics (10 atoms, 4×4×4 k-mesh, 85 bands, k·p interpolation between the k-points): 38 s on 4 vCPUs (Intel Xeon).", "r²SCAN+rVV10 single point with independent-particle optics (10 atoms, 4×4×4 k-mesh, 1 k-point for the optics, 22 empty bands): 45 s on 4 vCPUs (Intel Xeon).", "Together these used 15 vCPU-minutes."]}}